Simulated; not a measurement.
{"formula": "Sr2MnPt4Si3", "space_group": "P-4m2", "property": "relaxed structure and formation energy", "method": {"name": "r²SCAN", "program": "our DFT code", "known_error": "On magnetic metals in our tests, it missed measured formation enthalpies by 0.08 eV per atom and volumes by 2% on average. Its competing phases and elements may have used any of our builds. Put on one zero, their energies agreed within 0.13 meV per atom in nine of ten, but about one magnetic run in fifty ended in another state."}, "notes": ["A learned potential took the relaxation's first steps, and DFT finished it. No distortion of lower symmetry was looked for, except any that an order of spins or orbitals brings, so the crystal may be unstable against one.", "The values with spin–orbit coupling rest on a further run, with no atom moved and the spins started along c. All the others leave it out. In our tests on six compounds, our DFT code and VASP differed by 0.01 eV per atom on average in the coupling's effect on the formation energy.", "The hull is built from a list of measured and predicted phases of these elements, in the same method. Most of those were relaxed by a learned potential and then loosely by DFT, which in a few left the potential's cell as it was.", "In our tests the cohesive energies of 22 transition metals missed by 0.4 eV per atom on average, and a compound carries its elements' errors in proportion.", "The states at the Fermi level are averaged over about 0.1 eV.", "A label such as Pt1 counts that element's sites, in the structure's order.", "Our list of phases has no other structure of this formula, so none was compared.", "r²SCAN can give a metal moments that are too large, or that the real one lacks, and can choose the wrong order."], "structure": {"cell": {"a": 4.327, "c": 9.981}, "sites": [["Sr", "2g", 0, 0.5, 0.2504], ["Mn", "1a", 0, 0, 0], ["Pt", "1c", 0.5, 0.5, 0.5], ["Pt", "1d", 0, 0, 0.5], ["Pt", "2g", 0, 0.5, 0.8666], ["Si", "1b", 0.5, 0.5, 0], ["Si", "2g", 0, 0.5, 0.6232]], "relaxed_in": "r²SCAN", "before_relaxation": {"source": "a calculated one from the Alexandria database", "space_group": "P-4m2", "cell": {"a": 4.332, "c": 10.122}, "sites": [["Sr", "2g", 0, 0.5, 0.2491], ["Mn", "1a", 0, 0, 0], ["Pt", "1c", 0.5, 0.5, 0.5], ["Pt", "1d", 0, 0, 0.5], ["Pt", "2g", 0, 0.5, 0.863], ["Si", "1b", 0.5, 0.5, 0], ["Si", "2g", 0, 0.5, 0.6225]]}}, "values": {"formation_energy_eV_per_atom": -0.936, "energy_above_hull_meV_per_atom": 46, "cohesive_energy_eV_per_atom": 5.29, "band_gap_eV": 0.0, "states_at_fermi_level_per_eV_per_atom": 0.37, "unenhanced_sommerfeld_coefficient_mJ_per_K2_per_mol_of_atoms": 0.87, "density_g_per_cm3": 9.73, "volume_Å3_per_atom": 18.69, "magnetic_order": "antiferromagnetic", "kind_of_order_is_decided_in_this_method": true, "net_moment_μB_per_formula_unit": 0.0, "formation_energy_with_spin_orbit_eV_per_atom": -0.918, "band_gap_with_spin_orbit_eV": 0.0, "states_at_fermi_level_with_spin_orbit_per_eV_per_atom": 0.38, "dimensions_of_bonding": 3, "is_polar": false, "nearest_neighbours_Å": {"Pt–Si": 2.43, "Mn–Pt": 2.54, "Sr–Pt": 3.27}, "neighbours": {"Sr": "8 Pt (4 at 3.27 and 4 at 3.30 Å), 2 Mn at 3.31 Å and 6 Si at 3.31 Å [1 more Si at 3.72 Å]", "Mn": "4 Pt at 2.54 Å, 4 Si at 3.06 Å and 4 Sr at 3.31 Å", "Pt1 and Pt2": "4 Si at 2.49 Å, 4 Pt at 3.06 Å and 4 Sr at 3.30 Å", "Pt3": "3 Si (1 at 2.43 and 2 at 2.54 Å), 2 Mn at 2.54 Å and 4 Sr at 3.27 Å", "Si1": "4 Pt at 2.54 Å, 4 Mn at 3.06 Å and 4 Sr at 3.31 Å [distorted cuboctahedron]", "Si2": "5 Pt (1 at 2.43 and 4 at 2.49 Å) and 4 Sr at 3.31 Å [1 more Sr at 3.72 Å]"}, "shortest_distances_of_other_pairs_Å": {"Si–Si": 3.93}, "lowest_mixture_of_other_formulas": [{"formula": "SrPt2Si2", "space_group": "C2/c", "share_of_atoms": 0.5, "formation_energy_eV_per_atom": -1.004, "structure_is_from": "our own calculations"}, {"formula": "SrPtSi", "space_group": "P2_13", "share_of_atoms": 0.3, "formation_energy_eV_per_atom": -1.095, "structure_is_from": "the Materials Project"}, {"formula": "MnPt", "space_group": "P4/mmm", "share_of_atoms": 0.2, "formation_energy_eV_per_atom": -0.76, "structure_is_from": "the Materials Project"}], "energy_above_that_mixture_meV_per_atom": 46}, "notes_on_the_results": {"notes": ["The formation energy is relative to fcc Sr (ferromagnetic in r²SCAN, unlike the real metal; the moments lower that metal by about 8 meV per Sr atom), antiferromagnetic δ-Mn (lower in r²SCAN than its usual form), fcc Pt and diamond Si."]}, "run_times": {"relaxation_and_ground_state": ["The learned potential PET-OMat, first guess at the structure, which DFT may not use (10 atoms): 11 s on 4 vCPUs (AMD EPYC).", "Our DFT code, r²SCAN single point, 2 runs (10 atoms, spin-polarised): 14 s (64 k-points) and 19 s (256 k-points, light settings) on 4 vCPUs (AMD EPYC).", "Our DFT code, r²SCAN single point, 7 runs (spin-polarised): from 13 s (10 atoms, 486 k-points) to 28 s (20 atoms, 243 k-points) on 16 vCPUs (AMD EPYC), summing to 2.4 min.", "Our DFT code, r²SCAN relaxation, 2 runs (spin-polarised, 5 steps): 22 s (10 atoms, 196 k-points) and 31 s (20 atoms, 100 k-points) on 16 vCPUs (AMD EPYC).", "Our DFT code, r²SCAN single point with band energies (20 atoms, 243 k-points, bands at 65 k-points, spin-polarised): 73 s on 16 vCPUs (AMD EPYC).", "Our DFT code, r²SCAN single point with density of states (20 atoms, 75 k-points, 600-point k-mesh for the density of states, spin-polarised): 41 s on 16 vCPUs (AMD EPYC).", "Our DFT code, r²SCAN+SOC single point with density of states (20 atoms, 75 k-points, 600-point k-mesh for the density of states): 73 s on 16 vCPUs (AMD EPYC).", "Together these used 1.7 vCPU-hours."]}}